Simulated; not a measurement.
{"formula": "Sr2AgWO6", "space_group": "C2/m", "property": "effective masses", "method": {"name": "r²SCAN without spin–orbit coupling or phonons, as the bare bands' conductivity masses, averaged over each edge's carriers at 300 K", "program": "The DFT code and BoltzTraP2 26.3.1", "known_error": "We have no test on magnets, whose masses depend strongly on the functional."}, "notes": ["A carrier's mass is the harmonic mean over directions.", "The distance to the next band is the least at one k-point, among the states within 0.1 eV of the edge.", "The moments are held in their order, which a real crystal may have lost at 300 K. Another order, even of nearly the same energy, can halve or double a heavy mass.", "The remaining notes are on the crystal's structure and ground state.", "r²SCAN can choose the wrong magnetic order, or give one to a crystal that really has none."], "caution": "Some of these results are doubtful; see the notes after them.", "structure": {"cell": {"a": 10.248, "b": 5.563, "c": 5.63, "beta": 120.78}, "sites": [["Ag", "2a", 0, 0, 0], ["Sr", "4i", 0.2453, 0, 0.7288], ["W", "2d", 0, 0.5, 0.5], ["O", "4i", 0.2959, 0, 0.2029], ["O", "8j", 0.0562, 0.2577, 0.3225]], "relaxed_in": "r²SCAN", "starting_structure": "a calculated one from the Alexandria database"}, "values": {"electron_mass_mₑ": 2.6, "electron_masses_by_direction_mₑ": {"along b": 1.5, "along c": 2.3, "normal to the bc plane": 18}, "electron_density_of_states_mass_mₑ": 6.0, "effective_density_of_conduction_states_at_300_K_per_cm3": 3.7e+20, "distance_to_the_next_conduction_band_of_its_spin_eV": 2.24, "hole_mass_mₑ": 2.0, "hole_masses_by_direction_mₑ": {"at 6° from c": 0.84, "along b": 5.3, "at 6° from the normal to the bc plane": 10}, "hole_density_of_states_mass_mₑ": 4.3, "effective_density_of_valence_states_at_300_K_per_cm3": 2.3e+20, "distance_to_the_next_valence_band_of_its_spin_eV": 0.37}, "ground_state": {"method": "r²SCAN", "program": "dft", "energy_above_hull_meV_per_atom": 74, "magnetic_order": "antiferromagnetic"}, "notes_on_the_results": {"notes": ["The gap of these bands, 0.63 eV, is well under HSE06's, 1.89, so their edges may be other states than the real ones, or have other shapes.", "The magnetic cell is twice as large as the crystal's primitive cell. That folds the bands, so the next band can be the same one, brought from another wavevector.", "The remaining notes are on the crystal's structure and ground state.", "Without a U, the gap in r²SCAN of a compound with moments on an open d shell can be several times too narrow."]}, "run_times": {"this_property": ["r²SCAN single point with band energies, 7 runs (20 atoms, 375 k-points, spin-polarised): from 35 s (bands at 1 k-point) to 78 s (bands at 283 k-points) on 16 vCPUs, summing to 6.4 min.", "BoltzTraP2, band interpolation and Boltzmann transport (20 atoms, 6 bands, 725 irreducible k-points): 33 s on 4 vCPUs (AMD EPYC).", "Together these used 1.7 vCPU-hours."]}}